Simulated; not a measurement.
{"material": "amorphous Sr₀.₉Si₀.₁O₁.₁ on 4H-SiC", "family": "amorphous insulators on GaN and silicon carbide", "design": {"channel": "4H-SiC", "host": "Sr", "guest": "Si", "share": 0.1, "nitrogen": 0}, "what": "one cell of amorphous Sr₀.₉Si₀.₁O₁.₁", "formula": "Sr44O54Si5", "method": "Quenched from the melt with the learned potential PET-MAD, which also gave the vibrations, and relaxed with its cell in r²SCAN (our DFT code). The gap with vibrations is from one snapshot, so its difference from the gap at rest is noisy. A gap is at Γ. It passes over one filled level for every 20 anions, and up to as many empty ones that are spread over fewer than ten atoms. Our DFT code is version 0.2.0, and VASP is version 6.6.1, in our patched build r10. PET-MAD gives forces in two ways, as the gradient of its energy and by a quicker direct prediction, which needn't agree with it. This cell was quenched with the gradient, and the glasses in the method's own check against measurements with the direct forces. The optical permittivity is from r²SCAN in VASP.", "check_against_measurements": {"summary": "Barriers for holes were compared with 18 photoemission values from three groups, mostly of simple oxides on GaN. A change of insulator within one group's values was 0.63 eV off, against 1.03 eV for predicting no change, but among the metal oxides alone it was hardly better than predicting no change. Barriers for electrons failed the same check (1.6 eV off, no better than no change), and oxynitrides, the interface's own dipole and the other properties are unchecked.", "properties": {"barrier for holes": {"bar": "missed, with an error in a change of 0.63 eV, where 0.5 was allowed and predicting no change gives 1.03", "least_change_taken_as_resolved": "0.65 eV"}}, "failed": {"barrier for electrons": "an error in a change of 1.63 eV, against a bar of 0.50 and 1.60 for predicting no change"}}, "known_limit": "Against 12 measured cases on GaN and SiC, ten of this method's conduction edges were within about 0.8 eV, as often high as low. MgO's was about 3 eV too low, and that of an oxide of Al and Ti 1.5 eV too high. So a change in the barrier for electrons between insulators was no better than predicting none.", "caveats": ["By our own rule, a cell is partly crystallised if its cations' strongest Bragg peak is over half a perfect crystal's. Glassy ones have 0.15 to 0.4 of it, and some lie between.", "The hybrid's gaps of these glasses can miss those of real films by about 2 eV either way. Silica's is 9.9 eV against a measured 8.9 (Afanas'ev and Stesmans, 2000), and MgO's barriers on GaN are 2.3 eV for holes and 0.1 for electrons, against a measured 1.2 and 2.8 (Supardan and colleagues, 2019)."], "quench_ps": 13.8, "partly_crystallised": false, "density_g_cm3": 4.189, "optical_permittivity_zz": 3.146, "gap_ev": {"r2scan": 2.62, "hse06": 3.549, "dielectric_dependent_pbe0": 4.834, "dielectric_dependent_pbe0_with_vibrations": 4.636}, "cations": {"Si": {"anions_around": 4.0, "median_bond_angstrom": 1.645}, "Sr": {"anions_around": 5.523, "median_bond_angstrom": 2.531}}, "largest_force_left_ev_angstrom": 0.036, "structure_from_learned_potential": {"lattice_angstrom": [[12.454, 0.0, 0.0], [0.0, 12.454, 0.0], [0.0, 0.0, 12.454]], "sites_fractional": [["O", 0.5856, 0.3857, 0.0757], ["O", 0.3485, 0.2472, 0.3701], ["O", 0.265, 0.9426, 0.162], ["Sr", 0.6457, 0.0523, 0.1882], ["O", 0.105, 0.0868, 0.4058], ["O", 0.0581, 0.348, 0.6587], ["Si", 0.8537, 0.8868, 0.328], ["Sr", 0.136, 0.7094, 0.7527], ["Sr", 0.7446, 0.0636, 0.5408], ["Sr", 0.6038, 0.8442, 0.401], ["O", 0.9308, 0.86, 0.4315], ["O", 0.3284, 0.7972, 0.6467], ["Sr", 0.3919, 0.9894, 0.0188], ["Si", 0.3012, 0.7745, 0.5195], ["O", 0.2102, 0.8609, 0.4781], ["Sr", 0.6527, 0.5033, 0.6257], ["O", 0.5338, 0.1446, 0.7568], ["Sr", 0.1992, 0.5229, 0.9503], ["O", 0.0037, 0.5651, 0.3655], ["Sr", 0.8138, 0.1835, 0.9532], ["Sr", 0.3626, 0.0304, 0.7358], ["Sr", 0.4383, 0.5227, 0.1074], ["Sr", 0.6741, 0.7086, 0.1461], ["O", 0.9858, 0.7136, 0.6335], ["O", 0.9843, 0.1638, 0.873], ["Sr", 0.9311, 0.5385, 0.6763], ["O", 0.2811, 0.5757, 0.7796], ["O", 0.6553, 0.0824, 0.9936], ["Sr", 0.4551, 0.2961, 0.5383], ["O", 0.9121, 0.3225, 0.2798], ["Sr", 0.3771, 0.7877, 0.242], ["O", 0.7723, 0.9869, 0.3518], ["Sr", 0.3637, 0.0645, 0.2806], ["O", 0.6965, 0.6608, 0.9593], ["Sr", 0.2021, 0.2553, 0.7992], ["O", 0.0639, 0.5929, 0.0919], ["O", 0.6328, 0.9173, 0.5792], ["Sr", 0.7545, 0.3922, 0.1848], ["Si", 0.6789, 0.6698, 0.8299], ["Sr", 0.0628, 0.7181, 0.4639], ["Si", 0.6304, 0.2289, 0.7275], ["Sr", 0.372, 0.7404, 0.8596], ["Sr", 0.9325, 0.1727, 0.6843], ["Sr", 0.0591, 0.9692, 0.5592], ["O", 0.1856, 0.8358, 0.887], ["Sr", 0.9308, 0.1369, 0.3253], ["O", 0.3172, 0.2976, 0.6588], ["O", 0.6741, 0.2117, 0.2805], ["Sr", 0.7398, 0.3078, 0.4378], ["Sr", 0.9871, 0.3873, 0.4507], ["Sr", 0.816, 0.8125, 0.6232], ["Sr", 0.6809, 0.4558, 0.9291], ["O", 0.6051, 0.3429, 0.7904], ["O", 0.4335, 0.159, 0.1305], ["O", 0.5168, 0.657, 0.2303], ["O", 0.6451, 0.6685, 0.5127], ["O", 0.0305, 0.5583, 0.8428], ["O", 0.1976, 0.3329, 0.2263], ["O", 0.6925, 0.7881, 0.7799], ["O", 0.1552, 0.744, 0.266], ["O", 0.4139, 0.7768, 0.4497], ["O", 0.8866, 0.9867, 0.6505], ["O", 0.8479, 0.385, 0.9928], ["O", 0.2871, 0.1109, 0.9064], ["O", 0.362, 0.4466, 0.2918], ["Sr", 0.1898, 0.5665, 0.3024], ["Sr", 0.9607, 0.6881, 0.2231], ["O", 0.4616, 0.9127, 0.8486], ["Sr", 0.7755, 0.5859, 0.3879], ["Sr", 0.5305, 0.7699, 0.6421], ["Sr", 0.8998, 0.5928, 0.9783], ["O", 0.3664, 0.3849, 0.9582], ["Sr", 0.1232, 0.9297, 0.2961], ["Sr", 0.0243, 0.3999, 0.1437], ["O", 0.1579, 0.085, 0.6863], ["O", 0.7784, 0.7809, 0.3016], ["O", 0.7671, 0.5826, 0.7802], ["O", 0.8113, 0.5794, 0.1652], ["O", 0.3307, 0.6718, 0.0447], ["O", 0.6343, 0.4469, 0.3521], ["O", 0.822, 0.4649, 0.5323], ["Sr", 0.5119, 0.2334, 0.9629], ["Sr", 0.5186, 0.3088, 0.2454], ["O", 0.8901, 0.1985, 0.496], ["O", 0.6354, 0.2498, 0.5973], ["Sr", 0.2636, 0.2506, 0.0587], ["O", 0.4597, 0.477, 0.5816], ["Sr", 0.2543, 0.4856, 0.6038], ["O", 0.7453, 0.179, 0.767], ["Sr", 0.9869, 0.363, 0.8586], ["Sr", 0.112, 0.0165, 0.8656], ["Sr", 0.6399, 0.981, 0.8223], ["Si", 0.2768, 0.3502, 0.3284], ["O", 0.1225, 0.3486, 0.9791], ["O", 0.2473, 0.6531, 0.5], ["O", 0.5061, 0.9353, 0.2521], ["O", 0.2028, 0.3932, 0.429], ["Sr", 0.1728, 0.7723, 0.0695], ["Sr", 0.1765, 0.2155, 0.5345], ["O", 0.9346, 0.9115, 0.2276], ["Sr", 0.4298, 0.4536, 0.784], ["Sr", 0.4922, 0.5719, 0.4076], ["O", 0.5595, 0.6194, 0.798]]}, "structure_after_r2scan": {"lattice_angstrom": [[12.417, -0.022, 0.137], [-0.022, 12.517, -0.055], [0.137, -0.055, 12.397]], "sites_fractional": [["O", 0.5859, 0.3829, 0.0754], ["O", 0.3422, 0.2535, 0.3706], ["O", 0.2657, 0.9372, 0.164], ["Sr", 0.6439, 0.0516, 0.1952], ["O", 0.1106, 0.0862, 0.4047], ["O", 0.0582, 0.346, 0.6545], ["Si", 0.8572, 0.8886, 0.3224], ["Sr", 0.144, 0.7094, 0.7451], ["Sr", 0.7425, 0.0667, 0.5434], ["Sr", 0.6048, 0.845, 0.4054], ["O", 0.942, 0.8548, 0.4166], ["O", 0.335, 0.8298, 0.6525], ["Sr", 0.3927, 0.9925, 0.0234], ["Si", 0.3056, 0.7854, 0.5314], ["O", 0.2239, 0.8648, 0.4673], ["Sr", 0.6535, 0.5049, 0.6253], ["O", 0.5326, 0.1425, 0.7611], ["Sr", 0.1992, 0.5208, 0.9471], ["O", 0.0006, 0.564, 0.3587], ["Sr", 0.8113, 0.1824, 0.9515], ["Sr", 0.3643, 0.0168, 0.7383], ["Sr", 0.4407, 0.5241, 0.1066], ["Sr", 0.6734, 0.7111, 0.1462], ["O", 0.9893, 0.7191, 0.63], ["O", 0.9831, 0.1614, 0.8717], ["Sr", 0.9331, 0.5442, 0.6725], ["O", 0.2879, 0.5785, 0.7811], ["O", 0.6525, 0.081, 0.9978], ["Sr", 0.4566, 0.2954, 0.5359], ["O", 0.9047, 0.3181, 0.2775], ["Sr", 0.371, 0.7907, 0.2597], ["O", 0.7788, 0.9884, 0.3563], ["Sr", 0.3541, 0.0673, 0.2865], ["O", 0.6963, 0.6598, 0.9604], ["Sr", 0.2051, 0.2475, 0.8003], ["O", 0.0632, 0.5863, 0.0936], ["O", 0.6342, 0.9171, 0.5843], ["Sr", 0.7485, 0.3948, 0.186], ["Si", 0.6811, 0.6688, 0.8303], ["Sr", 0.0746, 0.7117, 0.4579], ["Si", 0.6293, 0.2263, 0.7281], ["Sr", 0.3753, 0.7373, 0.8666], ["Sr", 0.9363, 0.1684, 0.6811], ["Sr", 0.0672, 0.9646, 0.5579], ["O", 0.1866, 0.8339, 0.8873], ["Sr", 0.9354, 0.1354, 0.3285], ["O", 0.3175, 0.3034, 0.6596], ["O", 0.661, 0.2103, 0.2886], ["Sr", 0.7395, 0.3079, 0.4359], ["Sr", 0.9867, 0.3873, 0.4475], ["Sr", 0.8183, 0.8141, 0.6176], ["Sr", 0.6824, 0.4545, 0.9279], ["O", 0.6063, 0.3403, 0.7926], ["O", 0.4258, 0.161, 0.1326], ["O", 0.5126, 0.6623, 0.2306], ["O", 0.649, 0.6697, 0.5136], ["O", 0.032, 0.5568, 0.8383], ["O", 0.1912, 0.3371, 0.227], ["O", 0.6974, 0.7861, 0.7803], ["O", 0.1558, 0.7387, 0.2663], ["O", 0.4184, 0.7661, 0.4613], ["O", 0.8897, 0.9872, 0.6403], ["O", 0.8494, 0.3843, 0.9915], ["O", 0.2841, 0.1066, 0.9099], ["O", 0.3579, 0.4499, 0.2871], ["Sr", 0.1756, 0.5558, 0.2596], ["Sr", 0.9563, 0.6891, 0.2234], ["O", 0.4651, 0.9086, 0.8569], ["Sr", 0.7776, 0.5857, 0.387], ["Sr", 0.5333, 0.7691, 0.6471], ["Sr", 0.8999, 0.5921, 0.9756], ["O", 0.3668, 0.3841, 0.9595], ["Sr", 0.1193, 0.9261, 0.2954], ["Sr", 0.0121, 0.3916, 0.1336], ["O", 0.1576, 0.0847, 0.6856], ["O", 0.7785, 0.7849, 0.2981], ["O", 0.7697, 0.5806, 0.7804], ["O", 0.8097, 0.5796, 0.1634], ["O", 0.3228, 0.6611, 0.0443], ["O", 0.6359, 0.4493, 0.3506], ["O", 0.8227, 0.4671, 0.5305], ["Sr", 0.5114, 0.2317, 0.9634], ["Sr", 0.5116, 0.3078, 0.2446], ["O", 0.8895, 0.2026, 0.4958], ["O", 0.6337, 0.2474, 0.5976], ["Sr", 0.2614, 0.2519, 0.0591], ["O", 0.4621, 0.4759, 0.5795], ["Sr", 0.2563, 0.4866, 0.6041], ["O", 0.7447, 0.1755, 0.7641], ["Sr", 0.9885, 0.3623, 0.85], ["Sr", 0.1113, 0.0141, 0.8673], ["Sr", 0.6409, 0.9792, 0.8233], ["Si", 0.2717, 0.3559, 0.3284], ["O", 0.1214, 0.3457, 0.9733], ["O", 0.2407, 0.6706, 0.5449], ["O", 0.5004, 0.9409, 0.2677], ["O", 0.1979, 0.4007, 0.4296], ["Sr", 0.1751, 0.774, 0.0696], ["Sr", 0.1774, 0.2195, 0.5349], ["O", 0.9341, 0.9165, 0.217], ["Sr", 0.4303, 0.45, 0.7828], ["Sr", 0.4935, 0.5728, 0.4074], ["O", 0.5617, 0.6188, 0.7983]]}, "run_times": ["r²SCAN and HSE06 on the channel's crystal in our DFT code (8 atoms): 8 s on 16 vCPUs (Intel Xeon).", "melt and quench of the insulator on the channel with PET-MAD, 10 runs (277 atoms): 716 to 1,211 s each on 16 vCPUs (AMD EPYC).", "r²SCAN relaxation of the stack in our DFT code, 10 runs (373 atoms): 279 to 687 s each on 16 vCPUs (AMD EPYC, Intel Xeon).", "melt, quench and vibrations of the glass with PET-MAD, on its energy's gradient, 6 runs (103 atoms): 3,104 to 3,856 s each on 4 vCPUs (AMD EPYC).", "r²SCAN relaxation of the glass in our DFT code, 6 runs (103 atoms): 113 to 494 s each on 16 vCPUs (AMD EPYC).", "levels of the glass in our DFT code, once with HSE06 and twice with dielectric-dependent PBE0, 6 runs (103 atoms): 228 to 914 s each on 16 vCPUs (AMD EPYC, Intel Xeon)."]}